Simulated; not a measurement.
{"material": "I4/mmm NbPd₃(112) on P6₃/mmc Nb₄AlC₃(0001)", "family": "joints between two conductors", "design": {"substrate": "Nb4AlC3", "film": "NbPd3", "fit": 1}, "method": "One abrupt interface between two stoichiometric slabs in vacuum, at 0 K, with the film strained to the substrate. Indices are on the axes of each space group's standard setting. Each crystal was relaxed beforehand in r²SCAN+rVV10 in VASP. The learned potential PET-MAD ranked its faces and endings, and with D3 chose the arrangement, and but for magnetic metals and some other magnets set the film's thinning and inner displacements and each slab's far face, which DFT holds as they are. r²SCAN+rVV10 in our DFT code (PAW, 480 eV, dipole correction) relaxed up to 6 Å on each side of the interface, and the same atoms of each slab alone, for up to three pairs of endings. The values are those of the pair with the highest work of separation less the cost of its two cuts, which is the potential's less what the bare slabs gain in DFT.", "check_against_measurements": {"summary": "The works were compared with published values for 30 pairs. The 6 pairs of solid elements, whose values rest on estimated surface energies, were 0.27 J/m² off (root mean square), but the 24 of a metal on a carbide, nitride or boride, mostly measured as liquid drops and then raised by 28% (the median by which the solid metals' calculated surface energies exceed their liquids' measured surface tensions), were 1.3 J/m² too high on average, and their differences hardly beat predicting none (1.15 against 1.26 J/m²). The work functions of 41 faces, nearly all of elements, were 0.31 eV off, and 0.11 eV too low on average. Works between other compounds, and the distance, are unchecked. About a fifth of the library was added after this comparison: most of its magnets, ordered alloys and semimetals, every crystal of over 24 atoms, and those with Pr, Nd or a noble gas.", "properties": {"work of separation": {"bar": "missed, with an error in a change of 1.18 J/m², against a bar of 0.45 and 1.44 for predicting no change", "least_change_taken_as_resolved": "1.45 J/m²"}, "contact potential": {"bar": "missed, with an error in a change of 0.41 eV, against a bar of 0.30 and 0.82 for predicting no change", "least_change_taken_as_resolved": "0.45 eV"}}}, "warnings": ["Nothing tests how far the two crystals would react in time, or whether this interface could be grown. Other faces, endings or oxygen contents can give very different values."], "substrate": {"formula": "Nb4AlC3", "space_group": "P6_3/mmc", "lattice_lengths_A": [3.135, 3.135, 24.262], "face": "(0001)", "cells_in_the_ending": 1, "outer_planes_before_relaxing": "Nb, C at 1.2 Å, Nb at 2.5 Å", "on_the_relaxed_bare_face": "each element's outermost atom lies at a depth of 0.0 Å for Nb, 1.1 Å for C and 9.8 Å for Al", "bare_work_function_eV": 4.58}, "film": {"formula": "NbPd3", "space_group": "I4/mmm", "lattice_lengths_A": [3.896, 3.896, 7.995], "face": "(112)", "cells_in_the_ending": 1, "outer_planes_before_relaxing": "NbPd₃, NbPd₃ at 2.3 Å", "on_the_relaxed_bare_face": "each element's outermost atom lies at a depth of 0.0 Å for Pd and 0.3 Å for Nb", "note": "The lattice lengths are the unstrained crystal's, and the bare levels the strained film's.", "bare_work_function_eV": 4.98}, "fit": "2 cells of NbPd₃(112) on 6 of Nb₄AlC₃(0001), with [1-10] along [1-100], in 51.1 Å² and 96 atoms; the film is strained by −1.5% and −3.1% in the plane and +1.8% along its normal", "values": {"work_of_separation_J_per_m2": 4.48, "shortest_distance_across_A": 2.61, "contact_potential_eV": 0.4}, "standard_errors": {}, "definitions": {"work_of_separation_J_per_m2": "The energy to part the interface into two relaxed slabs, with the film still strained.", "shortest_distance_across_A": "The shortest distance between an atom of the substrate and one of the film.", "contact_potential_eV": "The film's work function less the substrate's, on the bare faces that join."}, "search": ["the learned potential PET-MAD, with D3's dispersion, relaxed 32 placings of 2 pairs of endings, and has a work of separation of 4.96 J/m² for this one", "Nb₄AlC₃ ends, before relaxing and in one cell of its face, in Nb, C at 1.2 Å, Nb at 2.5 Å", "NbPd₃ ends, before relaxing and in one cell of its face, in NbPd₃, NbPd₃ at 2.3 Å"], "other_endings": ["in the same DFT with Nb₄AlC₃ ending in Al, Nb at 2.3 Å, which ranks 0.43 J/m² behind: contact potential +0.69 eV and work of separation 4.05 J/m², with a bare work function of 4.29 eV for Nb₄AlC₃ and Pd–Al nearest across (its joined cell's furthest atom, of Pd, moved 0.30 Å)"], "bonding": "shortest distance across 2.61 Å (Pd–Nb, the film's atom first); contacts within 1.17 times their covalent radii and 0.7 Å of both atoms' shortest: Pd–Nb 23.5 per nm² at 2.61–3.25 Å, Nb–Nb 11.7 per nm² at 2.90–3.28 Å", "structure": {"cell_A": [[0.0, 5.43, 0.0], [-9.406, 0.0, 0.0], [0.0, 0.0, 38.4]], "symbols": "Al Nb C Nb C Nb C Nb Al Nb C Nb C Nb C Nb Al Nb C Nb C Nb C Nb Al Nb C Nb C Nb C Nb Al Nb C Nb C Nb C Nb Al Nb C Nb C Nb C Nb Nb Pd Pd Pd Nb Pd Pd Pd Nb Pd Pd Pd Nb Pd Pd Pd Nb Pd Pd Pd Nb Pd Pd Pd Nb Pd Pd Pd Nb Pd Pd Pd Nb Pd Pd Pd Nb Pd Pd Pd Nb Pd Pd Pd Nb Pd Pd Pd", "substrate_atoms": 48, "positions_from_the_learned_potential_A": [[-4.7, 0.9, 7.28], [-6.27, 0.0, 9.49], [-6.27, 1.81, 10.66], [-4.71, 0.91, 11.96], [-6.28, 0.01, 13.29], [-6.27, 1.82, 14.64], [-4.72, 0.91, 15.98], [-6.34, 5.42, 17.12], [-6.27, 3.62, 7.28], [-7.84, 2.72, 9.49], [-7.84, 4.53, 10.66], [-6.27, 3.62, 11.96], [-7.84, 2.71, 13.29], [-7.84, 4.51, 14.61], [-6.26, 3.63, 15.96], [-7.83, 2.74, 17.11], [-1.56, 0.9, 7.28], [-3.14, 0.0, 9.49], [-3.14, 1.81, 10.66], [-1.57, 0.91, 11.96], [-3.13, 5.42, 13.29], [-3.14, 1.78, 14.61], [-1.55, 0.91, 15.97], [-3.13, 5.43, 17.09], [-3.13, 3.62, 7.28], [-4.71, 2.72, 9.49], [-4.7, 4.53, 10.66], [-3.14, 3.62, 11.96], [-4.7, 2.72, 13.3], [-4.72, 4.54, 14.63], [-3.14, 3.63, 15.87], [-4.64, 2.73, 17.09], [-7.83, 0.9, 7.28], [-0.0, 0.0, 9.49], [-0.0, 1.81, 10.66], [-7.84, 0.91, 11.96], [-9.4, 0.01, 13.29], [-0.01, 1.82, 14.65], [-7.84, 0.91, 15.92], [-9.35, 5.41, 17.11], [-9.4, 3.62, 7.28], [-1.57, 2.72, 9.49], [-1.57, 4.53, 10.66], [-0.0, 3.62, 11.96], [-1.57, 2.72, 13.3], [-1.55, 4.54, 14.63], [-0.02, 3.62, 15.97], [-1.64, 2.72, 17.1], [-4.99, 1.39, 30.87], [-4.97, 4.1, 31.12], [-7.3, 0.03, 31.05], [-7.3, 2.75, 31.04], [-6.48, 4.1, 28.83], [-6.52, 1.39, 28.74], [-4.15, 2.75, 28.72], [-4.15, 0.03, 28.73], [-3.33, 1.39, 26.44], [-3.33, 4.11, 26.44], [-5.68, 0.04, 26.45], [-5.68, 2.74, 26.45], [-4.82, 4.11, 24.18], [-4.83, 1.39, 24.16], [-7.17, 2.75, 24.16], [-7.18, 0.03, 24.15], [-6.36, 1.36, 21.79], [-6.32, 4.11, 21.88], [-3.98, 0.04, 21.88], [-4.01, 2.72, 21.87], [-3.16, 4.03, 19.65], [-3.17, 1.46, 19.44], [-5.62, 2.79, 19.55], [-5.43, 0.02, 19.57], [-0.29, 1.39, 30.87], [-0.27, 4.1, 31.12], [-2.6, 0.03, 31.05], [-2.6, 2.75, 31.04], [-1.78, 4.1, 28.83], [-1.81, 1.39, 28.74], [-8.85, 2.75, 28.72], [-8.85, 0.03, 28.73], [-8.03, 1.39, 26.44], [-8.03, 4.11, 26.44], [-0.97, 0.04, 26.45], [-0.98, 2.74, 26.45], [-0.12, 4.1, 24.18], [-0.13, 1.39, 24.15], [-2.48, 2.75, 24.15], [-2.47, 0.03, 24.16], [-1.66, 1.41, 21.79], [-1.62, 4.1, 21.89], [-8.72, 0.05, 21.87], [-8.68, 2.73, 21.88], [-7.86, 4.18, 19.64], [-7.88, 1.31, 19.45], [-0.72, 2.76, 19.56], [-0.92, 5.42, 19.56]], "relaxed_positions_A": [[-4.7, 0.9, 7.28], [-6.27, 0.0, 9.49], [-6.27, 1.81, 10.66], [-4.71, 0.91, 11.96], [-6.27, 0.0, 13.28], [-6.27, 1.81, 14.63], [-4.71, 0.9, 15.95], [-6.31, 5.43, 17.11], [-6.27, 3.62, 7.28], [-7.84, 2.72, 9.49], [-7.84, 4.53, 10.66], [-6.27, 3.62, 11.96], [-7.84, 2.71, 13.28], [-7.84, 4.52, 14.62], [-6.26, 3.62, 15.95], [-7.82, 2.71, 17.11], [-1.56, 0.9, 7.28], [-3.14, 0.0, 9.49], [-3.14, 1.81, 10.66], [-1.57, 0.91, 11.96], [-3.14, 5.43, 13.28], [-3.14, 1.79, 14.61], [-1.55, 0.9, 15.94], [-3.11, 5.43, 17.1], [-3.13, 3.62, 7.28], [-4.71, 2.72, 9.49], [-4.7, 4.53, 10.66], [-3.14, 3.62, 11.96], [-4.7, 2.71, 13.29], [-4.71, 4.53, 14.64], [-3.14, 3.62, 15.88], [-4.66, 2.72, 17.09], [-7.83, 0.9, 7.28], [-0.0, 0.0, 9.49], [-0.0, 1.81, 10.66], [-7.84, 0.91, 11.96], [-9.41, 0.0, 13.28], [-0.0, 1.81, 14.64], [-7.84, 0.9, 15.91], [-9.38, 5.41, 17.1], [-9.4, 3.62, 7.28], [-1.57, 2.72, 9.49], [-1.57, 4.53, 10.66], [-0.0, 3.62, 11.96], [-1.57, 2.71, 13.28], [-1.56, 4.53, 14.63], [-0.0, 3.61, 15.95], [-1.62, 2.71, 17.09], [-4.99, 1.37, 30.9], [-4.97, 4.08, 31.15], [-7.3, 0.01, 31.07], [-7.3, 2.73, 31.07], [-6.48, 4.08, 28.86], [-6.51, 1.37, 28.77], [-4.15, 2.73, 28.75], [-4.14, 0.0, 28.75], [-3.32, 1.37, 26.47], [-3.32, 4.08, 26.47], [-5.67, 0.01, 26.47], [-5.67, 2.72, 26.47], [-4.84, 4.08, 24.19], [-4.85, 1.37, 24.18], [-7.2, 2.73, 24.18], [-7.2, 0.01, 24.17], [-6.39, 1.35, 21.82], [-6.36, 4.09, 21.9], [-4.0, 0.02, 21.89], [-4.04, 2.72, 21.87], [-3.21, 4.03, 19.64], [-3.22, 1.43, 19.46], [-5.68, 2.77, 19.53], [-5.49, 0.01, 19.59], [-0.29, 1.37, 30.9], [-0.26, 4.08, 31.15], [-2.6, 0.01, 31.07], [-2.6, 2.73, 31.07], [-1.78, 4.08, 28.86], [-1.81, 1.37, 28.77], [-8.85, 2.73, 28.75], [-8.85, 0.0, 28.75], [-8.03, 1.37, 26.47], [-8.03, 4.08, 26.47], [-0.97, 0.01, 26.47], [-0.97, 2.72, 26.47], [-0.14, 4.08, 24.19], [-0.15, 1.37, 24.18], [-2.5, 2.72, 24.17], [-2.49, 0.01, 24.18], [-1.69, 1.38, 21.83], [-1.66, 4.06, 21.89], [-8.74, 0.02, 21.87], [-8.71, 2.71, 21.89], [-7.92, 4.12, 19.65], [-7.91, 1.27, 19.46], [-0.79, 2.71, 19.57], [-0.97, 5.38, 19.54]], "largest_force_eV_per_A": 0.042}, "run_times": ["structure search with the learned potential PET-MAD and D3 (96 atoms): 152 s on 16 vCPUs (AMD EPYC).", "r²SCAN+rVV10 relaxation of a slab in our DFT code, 5 runs (48 to 96 atoms): 41 to 411 s each on 16 vCPUs (Intel Xeon).", "r²SCAN+rVV10 single point of a slab in our DFT code, 5 runs (48 to 96 atoms): 28 to 229 s each on 16 vCPUs (Intel Xeon)."]}